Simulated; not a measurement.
{"formula": "CsCo4Cl8", "space_group": "P3", "property": "magnetic ground state among collinear orders", "method": {"name": "r²SCAN+U+rVV10 (U = 2.3 eV on Co)", "program": "dft", "known_error": "On oxides and halides with a U in our tests, it told rightly whether a magnet has a net moment or is an antiferromagnet in 158 of 184, missed measured ordered moments by 0.3 μB on average, and gave an order to 10 of 11 that really have none. Its competing phases and elements may have used any of our builds. Put on one zero, their energies agreed within 0.13 meV per atom in nine of ten, but about one magnetic run in fifty ended in another state."}, "notes": ["The moments are spins alone, and a site's is that within a sphere whose radius is about 0.4 of its atom's shortest bond.", "A label such as Co2 counts that element's sites, in the structure's order.", "In our tests on five chlorides and bromides, the gap in r²SCAN with a U was up to 1.5 eV too narrow.", "With a U, an order of the d orbitals can distort a crystal far more than it really does."], "caution": "Some of these results are doubtful; see the notes after them.", "values": {"magnetic_order": "ferrimagnetic", "kind_of_order_is_decided_in_this_method": true, "net_moment_μB_per_formula_unit": 5.0, "magnetisation_T": 0.18, "site_moments_μB": {"Co2": 2.21, "Co3": 2.56, "Co1": 2.22, "Co4": -2.56, "Cl1": 0.07, "Cl4": 0.07}, "list_of_orders": [{"order": "spins opposed in none of the Co–Co pairs at 3.70 Å, none at 4.37 Å and all at 4.67 Å", "energy_meV_per_magnetic_atom": -6.8}, {"order": "spins opposed in none of the Co–Co pairs at 3.70 Å, all at 4.37 Å and all at 4.67 Å", "energy_meV_per_magnetic_atom": -6.8}, {"order": "spins opposed in all of the Co–Co pairs at 3.70 Å, none at 4.37 Å and all at 4.67 Å", "energy_meV_per_magnetic_atom": -5.0}, {"order": "spins opposed in all of the Co–Co pairs at 3.70 Å, all at 4.37 Å and all at 4.67 Å", "energy_meV_per_magnetic_atom": -4.4}, {"order": "parallel spins", "energy_meV_per_magnetic_atom": 0}, {"order": "the ground state's order (spins opposed in half of the Co–Co pairs at 3.70 Å, half at 4.37 Å and half at 4.67 Å)", "energy_meV_per_magnetic_atom": 6.3}]}, "structure": {"cell": {"a": 6.453, "c": 9.03}, "sites": [["Cs", "1a", 0, 0, 0], ["Co", "1b", "1/3", "2/3", 0.2512], ["Co", "1b", "1/3", "2/3", 0.7431], ["Co", "1c", "2/3", "1/3", 0.2578], ["Co", "1c", "2/3", "1/3", 0.7388], ["Cl", "1b", "1/3", "2/3", 0.9973], ["Cl", "1c", "2/3", "1/3", 0.9983], ["Cl", "3d", 0.3264, 0.3221, 0.666], ["Cl", "3d", 0.3268, 0.004, 0.3318]], "relaxed_in": "r²SCAN+U+rVV10 (U = 2.3 eV on Co)", "starting_structure": "a calculated one from the Alexandria database"}, "ground_state": {"method": "r²SCAN+U+rVV10", "program": "dft", "energy_above_hull_meV_per_atom": 137}, "notes_on_the_results": {"notes": ["By their coarse meshes of k-points, the list's energies can be several meV off.", "The crystal's structure is within 0.1 Å of space group P-31m.", "The crystal's relaxation began in space group P-31m with 13 atoms in the primitive cell, and didn't keep that symmetry.", "The lowest calculated mixture of competing phases rests on the fitted energy of Co, with which that metal's compounds are usually off by 0.1 eV for each of its atoms, and seldom by over 0.3. Alloys and other metal-rich compounds of Co are left out in r²SCAN+U+rVV10, and one of them might lower the mixture.", "Spins are opposed in all of the Co2–Co4 pairs at 3.73 Å and in all of the Co3–Co4 pairs at 4.34 Å. The pairs that Cl bridges at over 140° are Co–Cl–Co at 4.59 Å (180°), all parallel; and Co–Cl–Co at 4.69 Å (180°), all opposed.", "This is the lowest state found from 25 collinear starts. The list's distances and energies, per Co, are from rougher runs with fewer k-points, on the structure relaxed from parallel spins. With the two compared states relaxed and with the full k-points, this state lies 9.9 meV per Co below parallel spins. The order that is lowest in the list has no final run to set against this one, so the pattern of the opposed spins is in doubt. The list leaves out further states, from −0.1 up. In the list, the states at −6.8, −5.0, −4.4 and 0 are metals.", "This order ends lower than in the list, after a relaxation that shifts atoms by up to 0.07 Å.", "The electrons with a U may settle in several states, and this is the lowest that a search found in this cell. The orbitals with a U have less symmetry than the starting structure, and the atoms were free to follow. A run that starts from free atoms' orbitals, with high parallel spins, ends instead in a metal. That lies 16 meV per atom above the lowest state that a search of the orbitals finds, with both on a starting guess that a learned potential had relaxed and DFT hadn't."]}}